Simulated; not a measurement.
{"formula": "Ag2ZnSiO4", "space_group": "Pc", "property": "infrared spectrum", "method": {"name": "r²SCAN, from the harmonic vibrations at Γ and the Born charges", "program": "dft", "known_error": "In our tests of r²SCAN on 200 measured infrared and Raman lines of 41 crystals, half of the frequencies were within 1.6% and nine in ten within 7%, soft ones worst, but no intensity was compared with a measurement."}, "notes": ["By symmetry, the optical modes are 22A′ + 23A″, seen in both Raman and infrared spectra.", "The lines are at their harmonic, transverse frequencies. Stability away from Γ wasn't calculated. Only some are described one by one, mostly the strongest. Intensities are areas, averaged over directions and for a mole of the formula as it's written. A relative one has the largest as 100. Brackets give the direction of the field that is absorbed. Only the main shares of the kinetic energy are given. A line with no motion named may still stretch bonds.", "The remaining notes are on the crystal's structure and ground state.", "r²SCAN puts Cu's and Ag's filled d levels too high, so such a compound's gap is typically 0.8 to 1.5 eV too narrow, and can close."], "caution": "Some of these results are doubtful; see the notes after them.", "structure": {"cell": {"a": 5.468, "b": 5.454, "c": 8.779, "beta": 127.53}, "sites": [["Ag", "2a", 0, 0.1992, 0], ["Ag", "2a", 0.2194, 0.2986, 0.7348], ["Zn", "2a", 0.4805, 0.1912, 0.4919], ["Si", "2a", 0.7337, 0.3117, 0.2436], ["O", "2a", 0.0643, 0.2892, 0.2812], ["O", "2a", 0.4735, 0.154, 0.0509], ["O", "2a", 0.6248, 0.4012, 0.7109], ["O", "2a", 0.7683, 0.2069, 0.4305]], "relaxed_in": "r²SCAN", "starting_structure": "a measured one from the Crystallography Open Database"}, "values": {"infrared_active_lines": 45, "strongest_line_cm-1": 895, "its_intensity_km_per_mol": 773, "total_intensity_km_per_mol": 4379, "highest_polar_longitudinal_frequency_cm-1": 955, "lines": [{"frequency_cm-1": 40, "symmetry": "A′ (⊥ b)", "relative_intensity": 0, "raman_active": true, "kinetic_energy": "Ag 83%"}, {"frequency_cm-1": 224, "symmetry": "A′ (⊥ b)", "relative_intensity": 23, "raman_active": true, "kinetic_energy": "O 68%"}, {"frequency_cm-1": 239, "symmetry": "A′ (⊥ b)", "relative_intensity": 33, "raman_active": true, "kinetic_energy": "O 52%, Zn 37%"}, {"frequency_cm-1": 509, "symmetry": "A′ (⊥ b)", "relative_intensity": 29, "raman_active": true, "kinetic_energy": "O 68%, Si 28%", "motion": "bends SiO₄ groups"}, {"frequency_cm-1": 522, "symmetry": "A′ (⊥ b)", "relative_intensity": 38, "raman_active": true, "kinetic_energy": "O 71%, Si 25%", "motion": "bends SiO₄ groups"}, {"frequency_cm-1": 869, "symmetry": "A′ (⊥ b)", "relative_intensity": 34, "raman_active": true, "kinetic_energy": "O 64%, Si 35%", "motion": "stretches Si–O antisymmetrically"}, {"frequency_cm-1": 883, "symmetry": "A′ (⊥ b)", "relative_intensity": 74, "raman_active": true, "kinetic_energy": "O 62%, Si 38%", "motion": "stretches Si–O antisymmetrically"}, {"frequency_cm-1": 885, "symmetry": "A″ (∥ b)", "relative_intensity": 87, "raman_active": true, "kinetic_energy": "O 60%, Si 40%", "motion": "stretches Si–O antisymmetrically"}, {"frequency_cm-1": 895, "symmetry": "A′ (⊥ b)", "relative_intensity": 100, "raman_active": true, "kinetic_energy": "O 62%, Si 37%", "motion": "stretches Si–O antisymmetrically"}, {"frequency_cm-1": 929, "symmetry": "A″ (∥ b)", "relative_intensity": 13, "raman_active": true, "kinetic_energy": "O 63%, Si 37%", "motion": "stretches Si–O antisymmetrically"}], "all_absorbing_lines_cm-1": [40, 44, 52, 53, 55, 61, 67, 73, 74, 92, 110, 128, 130, 132, 157, 184, 191, 220, 224, 239, 258, 277, 287, 302, 316, 331, 343, 357, 390, 448, 451, 478, 481, 509, 514, 522, 550, 849, 855, 869, 883, 885, 895, 904, 929], "their_relative_intensities": [0, 0, 0, 0, 0, 0, 0, 0, 0, 5, 5, 1, 0, 1, 2, 13, 4, 3, 23, 33, 14, 13, 8, 13, 1, 0, 1, 0, 0, 4, 15, 4, 4, 29, 7, 38, 1, 0, 16, 34, 74, 87, 100, 2, 13]}, "ground_state": {"method": "r²SCAN", "program": "dft", "energy_above_hull_meV_per_atom": 15, "magnetic_order": "none"}, "notes_on_the_results": {"notes": ["The second strongest line, at 885 cm⁻¹, is 87% as strong as the strongest, so a small error could make them change places.", "The Born charges, as means over directions and each element's atoms, are 1.31 for Ag, 2.22 for Zn, 3.13 for Si and −1.99 for O."]}, "run_times": {"this_property": ["r²SCAN DFPT Γ-point phonons, permittivity and Born charges with their ground state (16 atoms, 120 k-points, 480-point k-mesh for the field's response in a reduced basis): 34 min on 16 vCPUs (AMD EPYC)."]}}